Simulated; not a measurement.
{"step": "SiH3CH3* → SiH2CH3* + H*", "covered_by": "Si*, 20 in the cell, or 12.6 a nm²", "face": "MnP-type RhSi(011)", "about": "Part of a network of reactions for the thermal atomic layer deposition of RhSi on itself. The slab was cut from the crystal at rev-vdW-DF2's lattice (a = 5.570, b = 3.107, c = 6.393 Å), and is 7.0 Å thick, with its lowest 50% of atoms held and Si outermost. In rev-vdW-DF2 it had the lowest surface energy of 38 endings of 9 low-index faces that aren't polar, each in its smallest cell, at chemical potentials midway between those of the film's equilibria with its two neighbouring solids. In rev-vdW-DF2's tests of this slab with Cl, CO and an adatom, a finer k-mesh than the energies' moved an energy of adsorption by up to 0.02 eV (1.2%), and more held layers by 0.05 eV (3.8%), where the percentages are of those energies' mean size. The film is taken to be this form of the crystal, though it may grow in another, or be amorphous.", "method": "Plane-wave PAW DFT in our DFT code. rev-vdW-DF2 made the structures and vibrations, from starts that learned potentials proposed, and r²SCAN+rVV10, optB88-vdW and RPBE are single points on those structures. optB88-vdW is close kin to rev-vdW-DF2, so their agreement shows little. RPBE has no dispersion, so it binds large fragments too weakly, to the slab and to each other. A star marks what is adsorbed. Energies are electronic, with no zero-point energy unless they say so. PET-MAD ran with D3 dispersion. The slab is Rh48Si48, with its lowest 48 atoms held, in a cell of 1.58 nm² by 27.5 Å, with a dipole correction. Its k-mesh is 2×2 shifted for structures and 2×2 shifted for energies, which are extrapolated from a Gaussian smearing of 0.2 eV. Each energy had a search for lower electronic states. rev-vdW-DF2's also tested for a magnet, and the other methods have spin only where it found one. In a bond or a structure the slab's atoms are marked (s) and the layer's (l), and z is from the slab's highest atom under the layer alone. Atoms count as bonded within 1.22 times the sum of their covalent radii plus 0.1 Å, and hollows of different stacking aren't told apart. Wavenumbers are with the slab held still, so by the reduced mass the stretch of a bond to one of its atoms is too low, by up to about half where that atom is much the lighter. The layer is held still too, so the stretch of a heavy atom's bond to one of its light atoms can be several times too low. The layer serves as the surface. Its atoms stay near their places in the lowest arrangement found in which all touch the slab, and none of the slab's moves by over about 1.8 Å. Each energy is taken against that layer alone. Whatever the equation names is added to the whole layer. Whether such a layer would form, or last at a process's temperature, isn't tested here. Each reactant and product is at its lowest found, in a cell of its own with the whole layer. But SiH3CH3* was sought by landing the free molecule, so a lower form may lie behind a barrier. A path may pass through such a form, and the values still count from the given one.", "the_layer_alone_in_rev-vdW-DF2": {"copies_by_their_bonds": {"Si to 2 Rh and 1 Si": 8, "Si to 1 Rh and 1 Si": 7, "Si to 1 Si": 3, "Si to 2 Rh": 1, "Si to 1 Rh and 2 Si": 1}, "contacts_of_bonding_length_between_copies": {"Si–Si": 27}}, "search": "The learned potential PET-MAD began 18 scans and 40 guesses with the bonds half made, and refined the lowest. DFT tried 2 of its lowest paths, and a lower one may exist. Moves between sites are taken to be faster than the step.", "known_errors": ["Against 15 barriers of small molecules on Ru, Rh, Ir and NiAl, derived from measurements (three are those of functionals that match molecular beams, one of them RPBE), the mean absolute error was 0.41 eV (46% of the mean size) in rev-vdW-DF2, 0.50 (55%) in r²SCAN+rVV10, 0.35 (39%) in optB88-vdW and 0.16 (18%) in RPBE. On average rev-vdW-DF2 put the 7 from the gas 0.56 eV (77%) too low, the 5 splittings on the surface 0.29 eV (31%) too low and the 3 recombinations 0.28 eV (22%) too high. In rev-vdW-DF2, 29 differences between them of over 0.2 eV (0.87 on average) were 58% off, and 86% had the right sign. So rev-vdW-DF2 missed our pass mark (0.2 eV and 25%, with differences under 50% off and 85% right in sign). RPBE met it. Trends between faces are barely tested. No measured case had a halogen, a precursor or a large ligand, or was on Mo or a silicide.", "That check is of clean faces. Among spectators only two values were checked, water's binding among O on Ru and CO's barrier to burning among O on Rh (with 0.44 of a layer, against the measured 0.5), and the mean absolute error was 0.18 eV (20% of the mean size) in rev-vdW-DF2, 0.33 (37%) in r²SCAN+rVV10, 0.18 (21%) in optB88-vdW and 0.27 (30%) in RPBE. These are too few for a pass.", "A lower arrangement may exist. A fragment that is no step's reactant has seldom had such a start.", "Of 161 random states and tops on covered faces, a search twice as long from another seed found one lower by over 0.1 eV for 29 (18%), by 1.12 eV at most, and only a higher one for 25. It found one for 1 of the 2 that had none.", "In 14 random cases with no spin in the narrower cells, VASP's r²SCAN+rVV10 gave the saddles' heights over their two ends within 0.008 eV of this program's on average (1.0% of their mean size), and 0.04 eV at worst."], "outcome": "The top is a saddle that was converged on DFT's forces, with a negative curvature along its mode. DFT relaxations from its two sides gave the structures before and after it. Those could stop at 0.05 eV/Å, so either may be a shelf and no true minimum.", "top_above_the_reactants_eV": {"covered": {"rev-vdW-DF2": 0.59, "r²SCAN+rVV10": 0.53, "optB88-vdW": 0.66, "RPBE": 0.72, "range": "0.19 eV, 30% of their mean size (0.13 eV without RPBE)"}, "clean": {"rev-vdW-DF2": 0.05, "r²SCAN+rVV10": 0.08, "optB88-vdW": 0.02, "RPBE": 0.03}}, "top_above_the_free_molecule_eV": {"covered": {"rev-vdW-DF2": 0.24, "r²SCAN+rVV10": 0.19, "optB88-vdW": 0.24, "RPBE": 0.89, "range": "0.70 eV, 179% of their mean size (0.05 eV without RPBE)", "signs": "agree"}, "clean": {"rev-vdW-DF2": -0.44, "r²SCAN+rVV10": -0.51, "optB88-vdW": -0.44, "RPBE": 0.2}}, "top_above_the_products_eV": {"covered": {"rev-vdW-DF2": 1.34, "r²SCAN+rVV10": 1.49, "optB88-vdW": 1.38, "RPBE": 1.46, "range": "0.15 eV, 11% of their mean size (0.15 eV without RPBE)"}, "clean": {"rev-vdW-DF2": 1.11, "r²SCAN+rVV10": 1.26, "optB88-vdW": 1.04, "RPBE": 0.98}}, "reaction_energy_eV": {"covered": {"rev-vdW-DF2": -0.76, "r²SCAN+rVV10": -0.97, "optB88-vdW": -0.72, "RPBE": -0.74, "range": "0.25 eV, 31% of their mean size (0.25 eV without RPBE)", "signs": "agree"}, "clean": {"rev-vdW-DF2": -1.06, "r²SCAN+rVV10": -1.18, "optB88-vdW": -1.02, "RPBE": -0.95}}, "rise_of_the_top_from_the_clean_face_eV": {"rev-vdW-DF2": 0.69, "r²SCAN+rVV10": 0.69, "optB88-vdW": 0.68, "RPBE": 0.69, "range": "0.01 eV, 1% of their mean size (0.01 eV without RPBE)", "signs": "agree"}, "rates": {"about": "By transition-state theory, at kT/h over the highest in free energy of the top and the two sides, with no tunnelling, diffusion or count of equivalent paths. Where two fragments meet, a constant is per site, and is to be multiplied by both coverages. The adsorbate's atoms vibrate harmonically on a rigid slab, with imaginary modes and those under 50 cm⁻¹ raised to that, which understates the entropy of what is loosely bound. They leave out the layer's own vibrations and the entropy of its arrangements.", "°C": [200, 300, 400], "forward": {"rev-vdW-DF2_zero_point_change_to_the_top_eV": -0.09, "rev-vdW-DF2_prefactor_over_the_top_at_300_°C_per_s": "3.5e+11", "log10_rate_constant_per_s": {"rev-vdW-DF2": [6.2, 7.2, 7.8], "r²SCAN+rVV10": [6.9, 7.7, 8.3], "optB88-vdW": [5.4, 6.5, 7.3], "RPBE": [4.9, 6.0, 6.9], "range": [2.0, 1.7, 1.4], "range_without_RPBE": [1.5, 1.2, 1.0]}}, "backward": {"rev-vdW-DF2_zero_point_change_to_the_top_eV": -0.07, "rev-vdW-DF2_prefactor_over_the_top_at_300_°C_per_s": "3.5e+12", "log10_rate_constant_per_s": {"rev-vdW-DF2": [-1.0, 1.4, 3.1], "r²SCAN+rVV10": [-2.6, 0.1, 2.0], "optB88-vdW": [-1.4, 1.0, 2.8], "RPBE": [-2.2, 0.4, 2.2], "range": [1.6, 1.3, 1.1], "range_without_RPBE": [1.6, 1.3, 1.1]}}, "from_the_gas": {"about": "Of an ideal gas that is trapped at every collision, and then either leaves or takes this step, on 15 sites a nm².", "collisions_per_site_and_s_at_10_Pa": [12000.0, 11000.0, 10000.0], "log10_chance_per_collision": {"rev-vdW-DF2": [-5.4, -4.9, -4.5], "r²SCAN+rVV10": [-4.8, -4.4, -4.1], "optB88-vdW": [-5.3, -4.9, -4.5], "RPBE": [-12.3, -10.6, -9.4], "range": [7.5, 6.2, 5.3], "range_without_RPBE": [0.6, 0.5, 0.4]}}}, "in_rev-vdW-DF2": {"apart": {"SiH3CH3*": "no bond to the slab", "SiH2CH3*": "Si to 1 Si", "H*": "H to 1 Si"}, "along_the_path": {"before": {"eV_against_the_top_on_the_structures_mesh": -0.56, "parting_Si5–H8_Å": 1.5, "bonded": "no bond to the slab"}, "top": {"eV_against_the_top_on_the_structures_mesh": 0.0, "parting_Si5–H8_Å": 1.77, "bonded": "Si to 1 Si; H to 1 Si"}, "after": {"eV_against_the_top_on_the_structures_mesh": -1.13, "parting_Si5–H8_Å": 3.33, "bonded": "Si to 1 Si; H to 1 Si"}}, "at_the_top": {"bonds_to_the_slab_Å": {"Si5–Si(l)": [2.7], "H8–Si(l)": [1.74]}, "own_bonds_Å": {"C1–H2": 1.1, "C1–H3": 1.1, "C1–H4": 1.1, "C1–Si5": 1.88, "Si5–H6": 1.51, "Si5–H7": 1.51, "Si5–H8": 1.77}, "bader_charge_e": -0.23, "bader_charges_e": {"C1": -0.71, "H2": 0.01, "H3": 0.02, "H4": 0.02, "Si5": 2.25, "H6": -0.65, "H7": -0.65, "H8": -0.53}, "work_function_eV": {"the_layer_alone": 4.66, "with_it": 4.57}, "wavenumbers_cm-1": "407i 50 64 110 143 190 283 450 589 625 668 748 819 842 944 1153 1232 1399 1402 2033 2062 2934 3006 3022", "structure_Å": "C1 0.00 0.00 4.44; H2 -0.95 0.20 3.93; H3 0.17 -1.09 4.42; H4 -0.10 0.32 5.49; Si5 1.40 0.95 3.62; H6 1.32 2.38 4.09; H7 2.76 0.56 4.13; H8 0.75 1.64 2.13; Si(l) 1.86 -0.92 1.73; Si(l) -0.26 2.58 1.07"}}, "notes": ["SiH3CH3* is bound differently on the clean face (Si to 1 Rh; H to 1 Rh), so the two faces' values are of unlike states.", "SiH3CH3* is taken as it lands from the gas, with no full bond from its Si to the slab. A form with one may be much lower, and may be the one in which it lands on another face.", "The two faces' tops are bound in unlike ways, so their difference includes a change of path.", "In RPBE the reactant lies above the free molecule at this structure, so barriers and rates from that state mean little there."], "run_times": ["a search for a fragment's layers with the learned potential PET-MAD (132 atoms): 6,828 s on 16 vCPUs (AMD EPYC).", "anneals by molecular dynamics, and relaxations with a learned potential, and not DFT (116 atoms): 104 s on one shared H100.", "relaxations with a learned potential, and not DFT (116 atoms): 1 s on one shared H100.", "rev-vdW-DF2 relaxation of a slab in our DFT code, 5 runs (116 atoms): 104 to 239 s each on 16 vCPUs (AMD EPYC, Intel Xeon).", "rev-vdW-DF2 single point on a slab in our DFT code, with a search for lower electronic states, 4 runs (116 to 124 atoms): 54 to 609 s each on 16 vCPUs (AMD EPYC, Intel Xeon).", "a search for a fragment's poses with the learned potential PET-MAD (124 atoms): 242 s on 16 vCPUs (AMD EPYC).", "a search for a step's saddles with the learned potential PET-MAD (124 atoms): 1,152 s on 16 vCPUs (AMD EPYC).", "rev-vdW-DF2 search for a saddle and its ends in our DFT code, with the learned potential PET-MAD choosing the steps (124 atoms): 4,175 s on 16 vCPUs (Intel Xeon).", "r²SCAN+rVV10 single point on a slab in our DFT code, with a search for lower electronic states, 2 runs (116 to 124 atoms): 153 to 297 s each on 16 vCPUs (AMD EPYC, Intel Xeon).", "optB88-vdW single point on a slab in our DFT code, with a search for lower electronic states, 2 runs (116 to 124 atoms): 107 to 109 s each on 16 vCPUs (Intel Xeon).", "RPBE single point on a slab in our DFT code, with a search for lower electronic states, 2 runs (116 to 124 atoms): 56 to 86 s each on 16 vCPUs (Intel Xeon).", "rev-vdW-DF2 force constants of an adsorbate by finite differences in our DFT code, 2 runs (124 atoms): 675 to 859 s each on 16 vCPUs (Intel Xeon)."]}